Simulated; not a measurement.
{"formula": "TiRuIr6", "space_group": "P4/mmm", "property": "Mössbauer parameters", "of": {"nucleus": "193Ir"}, "method": {"name": "r²SCAN", "program": "dft", "known_error": "These runs use's own PAW data, which differ from the ground state's."}, "notes": ["Spin–orbit coupling is left out, which can move the gradients at and beside Ir. In our tests it moved some heavy elements' by next to nothing, and Bi's in Bi₂Se₃ by over half."], "values": {"sites": {"Ir1": {"isomer_shift_mm_per_s": 0.58, "quadrupole_splitting_mm_per_s": -0.71, "Vzz_1e21_V_per_m2": -4.52, "asymmetry": 0.33, "Vzz_axis": "along c"}, "Ir2": {"isomer_shift_mm_per_s": 0.52, "quadrupole_splitting_mm_per_s": -0.37, "Vzz_1e21_V_per_m2": -2.31, "asymmetry": 0.51, "Vzz_axis": "at right angles to c"}}, "mean_isomer_shift_mm_per_s": 0.54}, "structure": {"cell": {"a": 5.433, "c": 3.845}, "sites": [["Ti", "1a", 0, 0, 0], ["Ru", "1c", 0.5, 0.5, 0], ["Ir", "2f", 0, 0.5, 0], ["Ir", "4k", 0.2538, 0.2538, 0.5]], "relaxed_in": "r²SCAN", "starting_structure": "a calculated one from the Alexandria database"}, "ground_state": {"method": "r²SCAN", "program": "dft", "energy_above_hull_meV_per_atom": 39, "magnetic_order": "none"}, "notes_on_the_results": {"notes": ["The parameters are for atoms at rest. Velocities are for the γ ray of 73 keV. The splitting has the sign of eQVzz, for the ground level's tabulated quadrupole moment Q of +751 mb (Stone, IAEA, INDC(NDS)-0833, 2021). A site's number counts its element's sites in the structure's order.", "By Löwdin's projections in the DFT code, Ir1's d orbitals hold 7.87 electrons, and dxy + dx²−y² − (dxz + dyz)/2 − dz² is +0.03, with z along the axis of Vzz; Ir2's d orbitals hold 7.88 electrons, and dxy + dx²−y² − (dxz + dyz)/2 − dz² is +0.04, with z along the axis of Vzz. These counts move charge from anions to cations, so they compare only between sites with like neighbours, and to about 0.03 electron. A positive imbalance makes Vzz more positive, but uneven p orbitals, which aren't counted, often outweigh it.", "The isomer shift is against Ir metal, from the density at the nucleus by a straight line that is fitted to the measured shifts of 7 sites. So few sites make the known error itself unsure, and five of them are complex ions, which we calculated in salts of our own choice."]}, "run_times": {"this_property": ["r²SCAN single point with electric field gradients (8 atoms, 3,388 k-points): 86 s on 4 vCPUs (Intel Xeon).", "r²SCAN single point with electric field gradients on a coarser k-mesh as a check (8 atoms, 1,620 k-points): 69 s on 4 vCPUs (Intel Xeon).", "r²SCAN single point (8 atoms, 784 k-points): 21 s on 4 vCPUs (AMD EPYC).", "Together these used 12 vCPU-minutes."]}}